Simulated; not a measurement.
{"formula": "Rb2Pd2NpSe4", "space_group": "C2/m", "property": "magnetic ground state among collinear orders", "method": {"name": "r²SCAN+rVV10", "program": "dft", "known_error": "On compounds of Ce, Yb and the actinides in our tests, it told rightly whether a magnet has a net moment or is an antiferromagnet in 29 of 41, and gave moments to 30 of 43 that have no magnetic order."}, "notes": ["The moments are spins alone, and a site's is that within a sphere whose radius is about 0.4 of its atom's shortest bond.", "A label such as Se1 counts that element's sites, in the structure's order.", "The values with spin–orbit coupling rest on a further run, with no atom moved and the spins started along c. All the others leave it out. A small change in an actinide's spin doesn't show that the coupling matters little.", "A partly filled 5f shell has several states in r²SCAN, and a calculation can end in one that is up to 0.1 eV per atom above the lowest, with another gap and another ranking of the magnetic orders. In our tests, r²SCAN's volumes for metals with moments on uranium, plutonium or americium ran from 6% too small to 15% too large.", "The moments on neptunium are the spins alone, without the orbital moment, which opposes the spin and is usually as large or larger. The real moments on neptunium, and their order, may be quite different, and in many such metals they vanish.", "DFT can miss strong correlation in the 5f bands of neptunium, so the real states at the Fermi level may be quite different.", "r²SCAN+rVV10 can give a metal moments that are too large, or that the real one lacks, and can choose the wrong order."], "caution": "Some of these results are doubtful; see the notes after them.", "structure": {"cell": {"a": 15.18, "b": 4.188, "c": 7.992, "beta": 108.89}, "sites": [["Rb", "4i", 0.1327, 0, 0.5693], ["Pd", "4i", 0.3107, 0, -0.0052], ["Np", "2a", 0, 0, 0], ["Se", "4i", 0.1955, 0, 0.175], ["Se", "4i", 0.4856, 0, 0.233]], "relaxed_in": "r²SCAN+rVV10", "starting_structure": "a calculated one from the Alexandria database"}, "values": {"magnetic_order": "antiferromagnetic", "kind_of_order_is_decided_in_this_method": false, "net_moment_μB_per_formula_unit": 0.0, "site_moments_μB": {"Pd": [0.09, -0.09], "Np": [3.15, -3.15], "Se1": [0.05, -0.05], "Se2": [0.06, -0.06]}, "with_spin_orbit": {"sizes_of_spin_moments_μB": {"Np": 2.96}}, "without_it_on_the_same_k_points": {"sizes_of_spin_moments_μB": {"Np": 3.16}}, "list_of_orders": [{"order": "the ground state's order (spins opposed in none of the Np–Np pairs at 4.14 Å, none at 7.80 Å and all at 8.05 Å)", "energy_meV_per_magnetic_atom": -0.7}, {"order": "spins opposed in none of the Np–Np pairs at 4.14 Å, none at 7.80 Å and half at 8.05 Å", "energy_meV_per_magnetic_atom": -0.4}, {"order": "spins opposed in none of the Np–Np pairs at 4.14 Å, all at 7.80 Å and none at 8.05 Å", "energy_meV_per_magnetic_atom": -0.1}, {"order": "parallel spins", "energy_meV_per_magnetic_atom": 0}, {"order": "spins opposed in all of the Np–Np pairs at 4.14 Å, half at 7.80 Å and all at 8.05 Å", "energy_meV_per_magnetic_atom": 9.8}]}, "ground_state": {"method": "r²SCAN+rVV10", "program": "dft", "energy_above_hull_meV_per_atom": 70}, "notes_on_the_results": {"notes": ["By their coarse meshes of k-points, the list's energies can be several meV off.", "The magnetic order is undecided, since the lowest states are too close to rank with confidence. One of them has a net moment of 2.9 μB per formula unit, and the values are for another. Spins are parallel out to 7.87 Å, and opposed in all of the Np–Np pairs at 7.99 Å and in none at 8.38 Å. The spins form alternating (001) layers, 7.6 Å apart.", "This is the lowest state found from eight collinear starts. The list's distances and energies, per Np, are from rougher runs with fewer k-points, on the structure relaxed from parallel spins. With the two compared states relaxed and with the full k-points, this state lies 0.6 meV per Np below parallel spins. The list leaves out further states, from +0.7 up."]}}